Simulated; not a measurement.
{"formula": "Hg7P6Br4", "space_group": "P2_1/c", "property": "effective masses", "method": {"name": "r²SCAN without spin–orbit coupling or phonons, as the bare bands' conductivity masses, averaged over each edge's carriers at 300 K", "program": "The DFT code and BoltzTraP2 26.3.1", "known_error": "In our tests against HSE06 with spin–orbit coupling, r²SCAN's mean masses were 8% off for the electrons of 12 semiconductors and 13% off for the holes of nine, which were mostly too light."}, "notes": ["A carrier's mass is the harmonic mean over directions.", "The distance to the next band is the least at one k-point, among the states within 0.1 eV of the edge.", "Spin–orbit coupling on its heavy atoms can change the masses markedly.", "The remaining notes are on the crystal's structure and ground state.", "The gap in r²SCAN is typically 20 to 30% too narrow, by our tests."], "structure": {"cell": {"a": 8.384, "b": 8.199, "c": 14.389, "beta": 117.02}, "sites": [["Hg", "2a", 0, 0, 0], ["Hg", "4e", 0.0237, 0.1109, 0.2931], ["Hg", "4e", 0.2969, 0.6422, 0.0088], ["Hg", "4e", 0.4963, 0.5579, 0.3265], ["P", "4e", 0.258, 0.739, 0.7593], ["P", "4e", 0.2669, 0.6442, 0.6198], ["P", "4e", 0.314, 0.5211, 0.8577], ["Br", "4e", 0.1908, 0.1333, 0.6157], ["Br", "4e", 0.2715, 0.0975, 0.9176]], "relaxed_in": "r²SCAN", "starting_structure": "a calculated one from the Materials Cloud three-dimensional crystals database, as copied in the data set Massive Atomic Diversity"}, "values": {"electron_mass_mₑ": 0.51, "electron_masses_by_direction_mₑ": {"along c": 0.21, "along b": 1.3, "normal to the bc plane": 2.5}, "electron_density_of_states_mass_mₑ": 0.81, "effective_density_of_conduction_states_at_300_K_per_cm3": 1.8e+19, "conduction_bottom_at": "Γ", "distance_to_the_next_conduction_band_eV": 0.16, "hole_mass_mₑ": 0.67, "hole_masses_by_direction_mₑ": {"normal to the bc plane": 0.54, "along b": 0.59, "along c": 1.0}, "hole_density_of_states_mass_mₑ": 0.64, "effective_density_of_valence_states_at_300_K_per_cm3": 1.3e+19, "valence_top_at": "Γ", "distance_to_the_next_valence_band_eV": 0.17}, "ground_state": {"method": "r²SCAN", "program": "dft", "energy_above_hull_meV_per_atom": 0, "magnetic_order": "none"}, "run_times": {"this_property": ["r²SCAN single point with band energies, 6 runs (34 atoms, 12 k-points): from 18 s (bands at 22 k-points) to 2.3 min (bands at 320 k-points) on 16 vCPUs (AMD EPYC), summing to 8.0 min.", "BoltzTraP2, band interpolation and Boltzmann transport (34 atoms, 7 bands, 661 irreducible k-points): 11 s on 4 vCPUs (AMD EPYC).", "Together these used 2.1 vCPU-hours."]}}